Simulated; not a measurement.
{"formula": "Na5AgF6", "space_group": "C2/m", "property": "orbital make-up of the electronic states", "method": {"name": "r²SCAN, with Löwdin's projections of the states", "program": "our DFT code", "known_error": "In our tests on 61 crystals, our DFT code and VASP agreed within 0.05 eV on a centre and 1 point on a share nine times in ten, but another choice of orbitals often changes a share by 10 to 60% of itself, and typically moves a centre by 0.1 eV, or by 0.3 for an early metal's d and 0.7 for a metal's p."}, "notes": ["Our DFT code projects the states on free atoms' orbitals, made orthogonal by Löwdin's method, and our own script averages over energy, so counts and shares are approximate.", "A shell's centre is the mean energy of the middle 80% of its filled states, over all its element's atoms, and its marks are the means around their 10% and 90% points. Its count includes its share of the bonds, so a formally empty shell has one too.", "What a shell has below the lowest energy that is counted, as in the 2s bands of N, O and F, is left out, so its count can be short.", "Energies are from the valence-band top, and states are counted down to −12 eV. A shell may have gaps between its marks, so its centre is a mean and needn't be a level. Weight in a distant band can pull a mark far out, and the centre too.", "The shares of the highest filled and the lowest empty state are means over any states that are degenerate with them. Those within 0.3 eV can differ, since a flatter band nearby can outweigh that state.", "The remaining notes are on the crystal's structure and ground state.", "r²SCAN puts Cu's and Ag's filled d levels too high, so such a compound's gap is typically 1 to 2 eV too narrow, and can close."], "caution": "Some of these results are doubtful; see the notes after them.", "values": {"filled_shells": {"Ag 4d": {"electrons_per_atom": 10.0, "centre_eV": -0.97, "lower_mark_eV": -3.3, "upper_mark_eV": -0.1}, "F 2p": {"electrons_per_atom": 5.8, "centre_eV": -3.24, "lower_mark_eV": -4.0, "upper_mark_eV": -2.5}}, "shares_within_0.3_eV_of_the_valence_band_top_percent": {"Ag 4d": 75, "F 2p": 24, "the rest": 1}, "shares_within_0.3_eV_of_the_conduction_band_bottom_percent": {"F 2p": 6, "the rest": 94}, "shares_of_the_highest_filled_state_percent": {"Ag 4d": 73, "F 2p": 26, "the rest": 1}, "shares_of_the_lowest_empty_state_percent": {"F 2p": 4, "the rest": 96}}, "structure": {"cell": {"a": 5.722, "b": 9.891, "c": 5.711, "beta": 109.68}, "sites": [["Na", "2a", 0, 0, 0], ["Na", "4g", 0, 0.336, 0], ["Na", "4h", 0, 0.1669, 0.5], ["Ag", "2d", 0, 0.5, 0.5], ["F", "4i", 0.2383, 0, 0.7608], ["F", "8j", 0.24, 0.1741, 0.2431]], "relaxed_in": "r²SCAN", "starting_structure": "a calculated one from the Alexandria database"}, "ground_state": {"method": "r²SCAN", "program": "our DFT code", "energy_above_hull_meV_per_atom": 14, "magnetic_order": "none"}, "notes_on_the_results": {"notes": ["The rest of the states lies in shells that aren't named, such as most elements' outer s, or in no orbital, as between the atoms. At the conduction-band bottom it is so large that the named shells are a poor description. Most metals' empty p shells aren't projected on, so their neighbours' counts and shares take in part of that weight."]}, "run_times": {"this_property": ["Our DFT code, r²SCAN single point with density of states (12 atoms, 180 k-points, 1,584-point k-mesh for the density of states): 31 s on 16 vCPUs (Intel Xeon)."]}}